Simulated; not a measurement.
{"formula": "Li8AuIn2", "space_group": "R-3m", "property": "Bader charges", "method": {"name": "r²SCAN, with Bader's analysis of the density", "program": "our DFT code", "known_error": "In our tests on over 100 crystals, our DFT code's and VASP's mean charges of an element differed by 0.01 e in the median, and by about 0.3 e at most, in perchlorates, where our DFT code's match a calculation with all the electrons."}, "notes": ["A Bader charge is not an oxidation state: in a salt it's usually smaller, and in an alloy it also counts how the atoms share the space.", "Our own script averages the atoms' charges, and gives any maximum of the density on a bond between two like atoms of a non-metal or metalloid to those atoms.", "Electrons between the atoms, as in an electride, count as an atom's unless the density has a maximum there.", "The values leave out spin–orbit coupling."], "structure": {"cell": {"a": 4.633, "c": 30.689}, "sites": [["Li", "6c", 0, 0, 0.0849], ["Li", "6c", 0, 0, 0.1751], ["Li", "6c", 0, 0, 0.2678], ["Li", "6c", 0, 0, 0.3593], ["Au", "3a", 0, 0, 0], ["In", "6c", 0, 0, 0.4527]], "relaxed_in": "r²SCAN", "starting_structure": "a calculated one from the Open Quantum Materials Database"}, "values": {"mean_charges_e": {"Li": 0.85, "Au": -2.44, "In": -2.16}, "mean_basin_volumes_Å3": {"Li": 4.0, "Au": 53.7, "In": 52.3}}, "ground_state": {"method": "r²SCAN", "program": "our DFT code", "energy_above_hull_meV_per_atom": 9, "magnetic_order": "none"}, "run_times": {"this_property": ["Our DFT code, r²SCAN single point with Bader charges (11 atoms, 578 k-points): 27 s on 4 vCPUs (Intel Xeon)."]}}